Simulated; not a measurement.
{"formula": "C8H10K2O10", "space_group": "P2_1/c", "property": "spin–orbit splittings at the band edges", "method": {"name": "r²SCAN with spin–orbit coupling", "program": "dft", "known_error": "In our tests on 11 semiconductors with no atom heavier than tellurium, r²SCAN's split-off energies were typically 5% under the measured ones (in Carrier and Wei, arXiv:cond-mat/0403409), while its gaps are usually too narrow, and its spin splittings have had only one test against measurement (Sakano et al., arXiv:1205.3005)."}, "notes": ["The bands, and so the gap, were made self-consistent with spin–orbit coupling, with no atom moved.", "The crystal has an inversion, which with time reversal keeps every level twofold, so no band's spins are split.", "Coordinates of k are in the reciprocal axes of the conventional cell.", "The remaining notes are on the crystal's structure and ground state.", "The gap in r²SCAN+rVV10 is typically 20 to 30% too narrow, by our tests."], "structure": {"cell": {"a": 6.106, "b": 15.3, "c": 7.574, "beta": 125.58}, "sites": [["K", "4e", 0.0025, 0.2078, 0.456], ["H", "4e", 0.1336, 0.0669, 0.2616], ["H", "4e", 0.3096, 0.0575, 0.0555], ["H", "4e", 0.3517, 0.0209, 0.6324], ["H", "4e", 0.4865, 0.1616, 0.384], ["H", "4e", 0.4748, 0.2609, 0.4214], ["C", "4e", 0.084, 0.0049, 0.176], ["C", "4e", 0.1524, 0.5727, 0.8235], ["C", "4e", 0.2008, 0.5023, 0.5381], ["C", "4e", 0.3788, 0.5802, 0.5881], ["O", "4e", 0.079, 0.6462, 0.7396], ["O", "4e", 0.291, 0.5612, 0.0296], ["O", "4e", 0.3161, 0.6405, 0.4604], ["O", "4e", 0.3631, 0.2107, 0.3375], ["O", "4e", 0.3894, 0.0799, 0.7199]], "relaxed_in": "r²SCAN+rVV10", "starting_structure": "a measured one from the Crystallography Open Database"}, "values": {"r²SCAN_gap_without_the_coupling_eV": 4.9, "r²SCAN_gap_with_the_coupling_eV": 4.9, "valence_top_at": "near k = (0.25, 0, −0.25)", "conduction_bottom_at": "near k = (0.33, 0, −0.25)", "valence_spin_splitting_meV": 0, "valence_spin_splitting_coefficient_α_eV_Å": 0, "conduction_spin_splitting_meV": 0, "conduction_spin_splitting_coefficient_α_eV_Å": 0}, "ground_state": {"method": "r²SCAN+rVV10", "program": "dft", "energy_above_hull_meV_per_atom": 117, "magnetic_order": "none"}, "notes_on_the_results": {"notes": ["Without the coupling, neither edge is a threefold level that lies clear of the other bands, so no split-off energy is given."]}, "run_times": {"this_property": ["r²SCAN single point, 2 runs (60 atoms): 10 s (18 k-points) and 18 s (72 k-points) on 16 vCPUs (AMD EPYC).", "r²SCAN single point with band energies, 2 runs (60 atoms, 18 k-points): 12 s (bands at 12 k-points) and 23 s (bands at 56 k-points) on 16 vCPUs (AMD EPYC).", "r²SCAN+SOC single point with band energies (60 atoms, 18 k-points, with a search for the band edges over many further k-points): 47 s on 16 vCPUs (AMD EPYC).", "Together these used 29 vCPU-minutes."]}}